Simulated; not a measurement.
{"material": "amorphous Zr₀.₈Ge₀.₂O₂ on 4H-SiC", "family": "amorphous insulators on GaN and silicon carbide", "design": {"channel": "4H-SiC", "host": "Zr", "guest": "Ge", "share": 0.2, "nitrogen": 0}, "what": "one cell of amorphous Zr₀.₈Ge₀.₂O₂", "formula": "Zr28Ge7O70", "method": "Quenched from the melt with the learned potential PET-MAD, which also gave the vibrations, and relaxed with its cell in r²SCAN (our DFT code). The gap with vibrations is from one snapshot, so its difference from the gap at rest is noisy. A gap is at Γ. It passes over one filled level for every 20 anions, and up to as many empty ones that are spread over fewer than ten atoms. The optical permittivity is from r²SCAN in VASP.", "check_against_measurements": {"summary": "Barriers for holes were compared with 18 photoemission values from three groups, mostly of simple oxides on GaN. A change of insulator within one group's values was 0.63 eV off, against 1.03 eV for predicting no change, but among the metal oxides alone it was hardly better than predicting no change. Barriers for electrons failed the same check (1.6 eV off, no better than no change), and oxynitrides, the interface's own dipole and the other properties are unchecked.", "properties": {"barrier for holes": {"bar": "missed, with an error in a change of 0.63 eV, where 0.5 was allowed and predicting no change gives 1.03", "least_change_taken_as_resolved": "0.65 eV"}}, "failed": {"barrier for electrons": "an error in a change of 1.63 eV, against a bar of 0.50 and 1.60 for predicting no change"}}, "known_limit": "Against 12 measured cases on GaN and SiC, ten of this method's conduction edges were within about 0.8 eV, as often high as low. MgO's was about 3 eV too low, and that of an oxide of Al and Ti 1.5 eV too high. So a change in the barrier for electrons between insulators was no better than predicting none.", "caveats": ["By our own rule, a cell is partly crystallised if its cations' strongest Bragg peak is over half a perfect crystal's. Glassy ones have 0.15 to 0.4 of it, and some lie between.", "The hybrid's gaps of these glasses can miss those of real films by about 2 eV either way. Silica's is 9.9 eV against a measured 8.9 (Afanas'ev and Stesmans, 2000), and MgO's barriers on GaN are 2.3 eV for holes and 0.1 for electrons, against a measured 1.2 and 2.8 (Supardan and colleagues, 2019)."], "quench_ps": 13.8, "partly_crystallised": false, "density_g_cm3": 4.875, "optical_permittivity_zz": 3.987, "gap_ev": {"r2scan": 4.27, "hse06": 5.38, "dielectric_dependent_pbe0": 6.158, "dielectric_dependent_pbe0_with_vibrations": 5.928}, "cations": {"Ge": {"anions_around": 4.286, "median_bond_angstrom": 1.759}, "Zr": {"anions_around": 6.393, "median_bond_angstrom": 2.125}}, "largest_force_left_ev_angstrom": 0.041, "structure_from_learned_potential": {"lattice_angstrom": [[11.234, 0.0, 0.0], [0.0, 11.234, 0.0], [0.0, 0.0, 11.234]], "sites_fractional": [["Ge", 0.9701, 0.8645, 0.2888], ["O", 0.1167, 0.8202, 0.2596], ["O", 0.1343, 0.6338, 0.6856], ["Zr", 0.5146, 0.0782, 0.4105], ["O", 0.8527, 0.2075, 0.9163], ["O", 0.709, 0.6095, 0.4132], ["O", 0.8715, 0.0518, 0.7589], ["O", 0.3669, 0.3027, 0.3297], ["O", 0.3311, 0.7338, 0.0775], ["O", 0.8124, 0.8971, 0.5665], ["O", 0.5132, 0.4031, 0.4862], ["O", 0.7007, 0.5039, 0.6473], ["O", 0.5593, 0.3391, 0.1323], ["O", 0.0546, 0.8511, 0.6952], ["Zr", 0.4942, 0.4296, 0.2897], ["Ge", 0.6448, 0.4535, 0.0646], ["Zr", 0.4146, 0.6261, 0.9547], ["O", 0.3967, 0.743, 0.5864], ["Ge", 0.5183, 0.8397, 0.5771], ["Zr", 0.6685, 0.9366, 0.0549], ["O", 0.9219, 0.0049, 0.2426], ["Zr", 0.8023, 0.7268, 0.5437], ["Zr", 0.4227, 0.2824, 0.8857], ["O", 0.4122, 0.0479, 0.2675], ["O", 0.3996, 0.1144, 0.8294], ["O", 0.0087, 0.7197, 0.9211], ["O", 0.8295, 0.528, 0.8597], ["Zr", 0.2457, 0.4986, 0.7526], ["O", 0.1399, 0.5534, 0.3698], ["O", 0.3226, 0.2613, 0.0391], ["O", 0.2953, 0.9214, 0.7936], ["O", 0.0005, 0.4304, 0.0739], ["Zr", 0.205, 0.8968, 0.4037], ["Zr", 0.046, 0.427, 0.2582], ["O", 0.8909, 0.5231, 0.2883], ["Zr", 0.1768, 0.3842, 0.0223], ["O", 0.4865, 0.9352, 0.0362], ["O", 0.9985, 0.9628, 0.9872], ["O", 0.6766, 0.3865, 0.3137], ["Zr", 0.7144, 0.1504, 0.8157], ["Ge", 0.7749, 0.3668, 0.6392], ["O", 0.8695, 0.7718, 0.3703], ["Ge", 0.1035, 0.5966, 0.519], ["Zr", 0.2281, 0.7956, 0.6822], ["Zr", 0.2802, 0.1715, 0.1995], ["Zr", 0.0016, 0.1012, 0.8786], ["O", 0.9513, 0.1405, 0.5155], ["Zr", 0.04, 0.2881, 0.5777], ["O", 0.5839, 0.5275, 0.9434], ["O", 0.6213, 0.7209, 0.6063], ["Zr", 0.9174, 0.3794, 0.9275], ["Zr", 0.2978, 0.6308, 0.244], ["Zr", 0.7307, 0.2354, 0.199], ["Zr", 0.9691, 0.6307, 0.7785], ["O", 0.6963, 0.236, 0.657], ["O", 0.1049, 0.1027, 0.7278], ["O", 0.0603, 0.3133, 0.4008], ["O", 0.2045, 0.2147, 0.5592], ["O", 0.1731, 0.7424, 0.5008], ["O", 0.4194, 0.5776, 0.369], ["O", 0.8963, 0.2546, 0.2515], ["O", 0.8453, 0.3809, 0.4978], ["O", 0.2483, 0.0278, 0.0961], ["O", 0.8138, 0.7118, 0.7309], ["O", 0.9131, 0.7734, 0.153], ["O", 0.6595, 0.8317, 0.2012], ["O", 0.2633, 0.9552, 0.5681], ["O", 0.0271, 0.94, 0.4369], ["Zr", 0.3467, 0.3269, 0.5218], ["O", 0.5521, 0.9087, 0.4442], ["O", 0.4204, 0.5351, 0.1474], ["O", 0.9124, 0.3448, 0.717], ["O", 0.5946, 0.2707, 0.8817], ["O", 0.6345, 0.0059, 0.8773], ["O", 0.4252, 0.1615, 0.5481], ["O", 0.5319, 0.7512, 0.8746], ["O", 0.3309, 0.5029, 0.5856], ["O", 0.3351, 0.81, 0.3044], ["O", 0.5005, 0.5536, 0.7392], ["O", 0.137, 0.277, 0.1817], ["O", 0.7803, 0.8263, 0.9682], ["O", 0.6645, 0.5723, 0.1628], ["O", 0.5183, 0.9532, 0.679], ["Zr", 0.6634, 0.6185, 0.795], ["Zr", 0.7609, 0.6986, 0.2373], ["O", 0.1212, 0.447, 0.5901], ["O", 0.179, 0.0773, 0.3275], ["O", 0.2995, 0.6655, 0.8205], ["O", 0.3285, 0.3166, 0.7283], ["Zr", 0.4975, 0.5679, 0.5626], ["O", 0.6467, 0.1532, 0.3366], ["Zr", 0.9584, 0.9779, 0.6144], ["Zr", 0.3529, 0.9043, 0.1487], ["Zr", 0.4677, 0.9306, 0.8494], ["Ge", 0.783, 0.4702, 0.3859], ["O", 0.3263, 0.4573, 0.9194], ["O", 0.0758, 0.2584, 0.9292], ["O", 0.1882, 0.5084, 0.1595], ["O", 0.7747, 0.3719, 0.0551], ["Ge", 0.9315, 0.8247, 0.0028], ["O", 0.0862, 0.4786, 0.8545], ["O", 0.9501, 0.6195, 0.5614], ["Zr", 0.0051, 0.1327, 0.341], ["Zr", 0.2859, 0.0954, 0.6815], ["O", 0.7177, 0.0949, 0.0949]]}, "structure_after_r2scan": {"lattice_angstrom": [[11.423, 0.329, 0.249], [0.329, 10.875, 0.196], [0.249, 0.196, 11.488]], "sites_fractional": [["Ge", 0.9746, 0.8519, 0.3027], ["O", 0.1207, 0.7977, 0.2696], ["O", 0.1344, 0.6289, 0.6813], ["Zr", 0.4996, 0.0895, 0.3875], ["O", 0.8723, 0.228, 0.8968], ["O", 0.6903, 0.6154, 0.4178], ["O", 0.8812, 0.0443, 0.7723], ["O", 0.4015, 0.2465, 0.3009], ["O", 0.3693, 0.7791, 0.9964], ["O", 0.8097, 0.8977, 0.5577], ["O", 0.5131, 0.4293, 0.4694], ["O", 0.7221, 0.5252, 0.6455], ["O", 0.5566, 0.3568, 0.1243], ["O", 0.0552, 0.8418, 0.6972], ["Zr", 0.4743, 0.4161, 0.2847], ["Ge", 0.6482, 0.4725, 0.0718], ["Zr", 0.4262, 0.6275, 0.9109], ["O", 0.4137, 0.7441, 0.5778], ["Ge", 0.5202, 0.8559, 0.5839], ["Zr", 0.6692, 0.953, 0.0515], ["O", 0.9172, 0.9983, 0.257], ["Zr", 0.8, 0.7195, 0.5429], ["Zr", 0.4107, 0.2731, 0.8902], ["O", 0.3781, 0.0054, 0.2955], ["O", 0.3801, 0.1072, 0.8363], ["O", 0.0137, 0.7259, 0.928], ["O", 0.8404, 0.544, 0.8588], ["Zr", 0.2394, 0.4897, 0.7573], ["O", 0.0854, 0.5523, 0.3755], ["O", 0.3201, 0.2546, 0.0472], ["O", 0.2913, 0.9136, 0.7774], ["O", 0.9954, 0.432, 0.0818], ["Zr", 0.2166, 0.8987, 0.39], ["Zr", 0.0249, 0.4222, 0.2643], ["O", 0.8644, 0.5183, 0.2849], ["Zr", 0.174, 0.3874, 0.0357], ["O", 0.4919, 0.9661, 0.0458], ["O", 0.001, 0.9725, 0.9916], ["O", 0.6646, 0.3815, 0.2988], ["Zr", 0.72, 0.1545, 0.8434], ["Ge", 0.796, 0.3765, 0.6386], ["O", 0.8667, 0.7601, 0.3746], ["Ge", 0.1002, 0.5881, 0.5251], ["Zr", 0.2357, 0.7909, 0.6685], ["Zr", 0.2775, 0.1557, 0.2034], ["Zr", 0.0163, 0.1088, 0.8719], ["O", 0.955, 0.133, 0.5317], ["Zr", 0.0628, 0.2678, 0.5808], ["O", 0.5973, 0.5496, 0.9487], ["O", 0.6269, 0.7346, 0.6187], ["Zr", 0.9291, 0.3938, 0.933], ["Zr", 0.2454, 0.6118, 0.2882], ["Zr", 0.7351, 0.2351, 0.1844], ["Zr", 0.9768, 0.6576, 0.7802], ["O", 0.7166, 0.2572, 0.6939], ["O", 0.1164, 0.1232, 0.719], ["O", 0.0458, 0.303, 0.4062], ["O", 0.2293, 0.2099, 0.5431], ["O", 0.1958, 0.7122, 0.485], ["O", 0.3088, 0.4585, 0.3815], ["O", 0.8905, 0.2516, 0.2527], ["O", 0.813, 0.3673, 0.4865], ["O", 0.2558, 0.0059, 0.1075], ["O", 0.82, 0.7358, 0.7302], ["O", 0.9203, 0.7732, 0.1623], ["O", 0.6579, 0.8516, 0.2032], ["O", 0.2639, 0.9479, 0.5524], ["O", 0.0318, 0.923, 0.4405], ["Zr", 0.3443, 0.3521, 0.5281], ["O", 0.5577, 0.9242, 0.4525], ["O", 0.4032, 0.5586, 0.1979], ["O", 0.9383, 0.3618, 0.6918], ["O", 0.5774, 0.2645, 0.8902], ["O", 0.6288, 0.001, 0.8726], ["O", 0.441, 0.1711, 0.5394], ["O", 0.5458, 0.7617, 0.8479], ["O", 0.3561, 0.5151, 0.6126], ["O", 0.3322, 0.7768, 0.2934], ["O", 0.5229, 0.5528, 0.7545], ["O", 0.1412, 0.2817, 0.1894], ["O", 0.7889, 0.8312, 0.9832], ["O", 0.6662, 0.5945, 0.1607], ["O", 0.4865, 0.968, 0.684], ["Zr", 0.6836, 0.6342, 0.7971], ["Zr", 0.76, 0.7089, 0.2396], ["O", 0.1547, 0.4349, 0.5816], ["O", 0.1593, 0.0743, 0.3244], ["O", 0.3045, 0.6613, 0.7943], ["O", 0.3226, 0.3126, 0.7292], ["Zr", 0.5185, 0.5733, 0.583], ["O", 0.6364, 0.1297, 0.2869], ["Zr", 0.9429, 0.9669, 0.6223], ["Zr", 0.3699, 0.8776, 0.1442], ["Zr", 0.4547, 0.929, 0.8671], ["Ge", 0.7527, 0.4655, 0.3801], ["O", 0.3243, 0.458, 0.9207], ["O", 0.0869, 0.2602, 0.9398], ["O", 0.1689, 0.5187, 0.1651], ["O", 0.7757, 0.3793, 0.0512], ["Ge", 0.9379, 0.8321, 0.0153], ["O", 0.0838, 0.4869, 0.8601], ["O", 0.952, 0.6181, 0.5756], ["Zr", 0.9887, 0.1252, 0.3542], ["Zr", 0.3097, 0.0875, 0.6679], ["O", 0.7322, 0.1172, 0.047]]}, "run_times": ["r²SCAN and HSE06 on the channel's crystal in our DFT code (8 atoms): 8 s on 16 vCPUs (Intel Xeon).", "melt, quench and vibrations of the glass with PET-MAD, 6 runs (105 atoms): 1,757 to 3,074 s each on 4 vCPUs (AMD EPYC).", "r²SCAN relaxation of the glass in our DFT code, 6 runs (105 atoms): 167 to 438 s each on 16 vCPUs (AMD EPYC, Intel Xeon).", "levels of the glass in our DFT code, once with HSE06 and twice with dielectric-dependent PBE0, 6 runs (105 atoms): 314 to 462 s each on 16 vCPUs (AMD EPYC, Intel Xeon).", "melt and quench of the insulator on the channel with PET-MAD, 10 runs (270 atoms): 740 to 2,400 s each on 16 vCPUs (AMD EPYC, Intel Xeon).", "r²SCAN relaxation of the stack in our DFT code, 10 runs (366 atoms): 215 to 810 s each on 16 vCPUs (AMD EPYC, Intel Xeon)."]}